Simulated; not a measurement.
{"formula": "CuGa2AsS2", "space_group": "I-4m2", "property": "point defect", "of": {"defect": "Nd on Cu's site"}, "method": {"name": "r²SCAN supercell at one k-point, searched from several starting structures in PBEsol, corrected for its size, and set against HSE06's band edges, with the 4f electrons of Nd held in the core, as many as Nd³⁺ has", "program": "VASP 6.6.1, with our DFT code for the band edges and the permittivity, and pydefect 0.10.1 for the correction", "known_error": "This sort of defect wasn't checked systematically, but donors' levels deeper than 0.1 eV were 0.4 eV from measured ones on average, and anion vacancies' 0.6 eV; any level at which the 4f shell of Nd gains or loses an electron is missing, and so is any charge that needs one; formation energies were 0.5 eV off for Schottky and Frenkel pairs, nearly all in halides, and a like calculation of neutral oxygen vacancies was 0.8 eV off."}, "notes": ["Only the nearest neighbours are listed, so longer bonds may be left out.", "The remaining notes are on the crystal's structure and ground state.", "r²SCAN puts Cu's and Ag's filled d levels too high, so such a compound's gap is typically 0.6 to 1.1 eV too narrow, and can close."], "caution": "Some of these results are doubtful; see the notes after them.", "structure": {"cell": {"a": 3.841, "c": 16.24}, "sites": [["Cu", "2a", 0, 0, 0], ["Ga", "4e", 0, 0, 0.3393], ["As", "2c", 0, 0.5, 0.25], ["S", "4f", 0, 0.5, 0.5782]], "relaxed_in": "r²SCAN", "starting_structure": "a calculated one, made by putting other elements into a structure from the Materials Project or the Crystallography Open Database and relaxing it with the learned potential PET-OMat"}, "values": {"host_band_gap_eV": 1.16, "stable_charges": [2, 0], "further_charges_may_be_stable": true, "transition_levels": [{"charges": "+2/0", "above_valence_band_eV": 1.03, "below_conduction_band_eV": 0.13}], "formation_energy_with_fermi_level_at_valence_band_top_eV": {"+2": 1.22, "+1": 2.34, "0": 3.29}, "formation_energy_with_fermi_level_in_mid_gap_eV": 2.39, "growth_for_these_energies": {"favours_the_defect": "most", "chemical_potentials_from_elements_at_0_K_eV": {"Nd": -4.1, "Cu": -0.04}, "in_equilibrium_with": ["the phases into which the crystal would decompose, in its place", "solid CuGaS₂ from the Materials Project", "solid Cu₃Ga from the Materials Project", "solid GaS from the Materials Project", "solid Nd₃GaS₆ (structure by analogy)"]}, "capture_of_a_carrier": {"charge_before": 0, "captures": "hole", "zero_phonon_line_eV": 0.95, "relaxation_energy_eV": 0.62, "mean_phonon_energy_meV": 22, "huang_rhys_factor": 28.6, "classical_barrier_to_nonradiative_capture_eV": 0.04, "emission_peak_if_radiative_eV": null, "emission_width_at_300_K_eV": null}}, "ground_state": {"method": "r²SCAN", "program": "our DFT code", "energy_above_hull_meV_per_atom": 39, "magnetic_order": "none"}, "notes_on_the_results": {"notes": ["Charges from +2 to 0 were calculated, in a supercell of 54 atoms whose images lie 11.5 Å apart. There, at one mean-value k-point, away from Γ, VASP relaxed eleven defect structures with PBEsol, and then, with r²SCAN, the best at each charge that the defect held. A relaxation stops, often at its first step in the second functional, once it is predicted to gain under 4 meV more in the first or 8 meV in the second, and that gain is counted. One that runs out of steps may have up to 50 meV left. The size correction (after Kumagai and Oba) uses a static permittivity of 9.9 to 11.4 by axis, from our DFT code's perturbation theory with r²SCAN. That functional gives this crystal a direct gap of only 0.40 eV, so the permittivity is a rough one, from a coarse k-mesh that avoids the points of high symmetry.", "Aligned by the mean electrostatic potential, HSE06's valence-band top lies 0.57 eV below r²SCAN's, and its conduction-band bottom 0.19 eV above r²SCAN's, whose gap is 0.40 eV with the supercell's settings. Unless it is said below, a deep level stays put while those edges move, so its depth changes by that edge's shift.", "The level (+2/0) takes more than one electron at once, but there the charge +1 lies 0.08 eV higher, so near that a negative U isn't shown.", "At a charge of +2, it has 4 S at 2.65 to 2.67 Å, where Cu had 4 S at 2.30 Å. At a charge of 0, it has 4 S at 2.59 to 2.76 Å and 1 Ga at 3.00 Å, where Cu had 4 S at 2.30 Å, and lies 0.6 Å off the site, and one S atom has moved 1.0 Å away from the defect's site.", "These energies put the crystal 39 meV per atom above its competing phases of other formulas, so it is taken as level with them, which narrows the chemical potentials' range or fixes them.", "At a charge of 0 the defect can capture a hole from the valence-band top, which frees 0.95 eV. The atoms then move, by 6.7 amu^½ Å in mass-weighted distance, and give 0.62 eV to phonons, so the emission peaks at 0.33 eV. Of that relaxation, 0.06 eV is the correction for the cell's size, mostly for the ions' polarisation beyond it. The motion and its forces are only those within the cell. By the forces that set off that motion, the phonons' mean energy is 22 meV, and so the Huang–Rhys factor is 29. That makes the band 0.27 eV wide at half its height in the cold, and 0.43 eV at 300 K. The two states' parabolas cross 0.04 eV up, which is the classical barrier to capture without light. Any error in HSE06's gap passes into these energies. This capture is at the level (+1/0), 0.95 eV above the valence-band top and 0.21 eV below the conduction-band bottom. That isn't among the levels above, since the state at a charge of +1 misses being stable by 0.08 eV where it comes nearest. In that state, with one unpaired electron and 31% of the atoms' spin on one Ga, it has 4 S at 2.60 to 2.72 Å, where Cu had 4 S at 2.30 Å, and lies 0.4 Å off the site, and one S atom has moved 0.7 Å away from the defect's site. Stiff modes rule the phonons' mean energy, so the Huang–Rhys factor is a lower bound. This isn't the light of a transition within Nd's own d or f shells, which wasn't calculated. By these energies so much of what the capture frees goes to phonons that it would hardly give light, so its peak and width are only for information. In our tests in GaN, this method's emission peaks were 0.15 to 0.9 eV too low.", "The 4f electrons of Nd are held in the core, so any band edge, level or trapping that they would bring is left out. No run was made at a negative charge, since the search stops where PBEsol shows no level of the defect's own for more electrons, so such a state isn't ruled out. Not every starting structure settled in the search for a distortion that traps an electron at a charge of +2, so a lower state at a charge of +1 may have been missed.", "The supercell's shape and volume were held, and the strain around this Nd reaches its images, so the formation energies may be too high or too low."]}, "run_times": {"this_property": ["Our DFT code, r²SCAN single point (6 atoms, 72 k-points): 6 s on 4 vCPUs (AMD EPYC).", "Our DFT code, HSE06 single point (6 atoms, 147 k-points): 26 s on 16 vCPUs (AMD EPYC).", "Our DFT code, r²SCAN single point with band energies (6 atoms, 144 k-points, bands at 4 k-points): 7 s on 4 vCPUs (AMD EPYC).", "Our DFT code, r²SCAN DFPT permittivity and Born charges with their ground state (6 atoms, 64 k-points): 2.8 min on 4 vCPUs (AMD EPYC).", "Our DFT code, r²SCAN DFPT Γ-point phonons with their ground state (6 atoms, 64 k-points): 12 min on 4 vCPUs (AMD EPYC).", "pydefect, finite-size charge corrections, 10 runs: 2 to 3 s each on 4 vCPUs (AMD EPYC), summing to 22 s.", "Its runs, timed or not, include those on the perfect crystal, and any on an element, but not those behind its hull of competing phases."]}}